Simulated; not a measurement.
{"formula": "In", "space_group": "Fmmm", "property": "plasma frequency and Fermi velocity", "method": {"name": "r²SCAN", "program": "The DFT code and BoltzTraP2 26.3.1", "known_error": "In our tests on 28 metals, its plasma frequencies missed the measured ones by 13% in the median and were mostly too high, most of all in the magnets Fe and FeSn, at 1.7 and 2.6 times the measured."}, "notes": ["BoltzTraP2 interpolated the bands from 615 irreducible k-points. The sums over the Fermi surface are at 300 K, without spin–orbit coupling. The plasma frequency is Drude's, unscreened. All electrons are taken to have one mean free path λ, which isn't calculated. Correlations that make electrons heavier are left out."], "caution": "The crystal's structure or ground state is in some doubt; see the notes after the results.", "structure": {"cell": {"a": 3.204, "b": 5.66, "c": 11.78}, "sites": [["In", "8i", 0, 0, 0.1294]], "relaxed_in": "r²SCAN", "starting_structure": "a calculated one from the Open Quantum Materials Database"}, "values": {"plasma_frequency_eV": 9.82, "rms_fermi_velocity_1e5_m_per_s": 15.0, "resistivity_times_mean_free_path_1e-16_ohm_m2": 7.97, "lowest_plasma_frequency_eV": 9.47, "highest_plasma_frequency_eV": 10.01, "resistivity_times_mean_free_path_along_best_axis_1e-16_ohm_m2": 7.64, "resistivity_times_mean_free_path_along_worst_axis_1e-16_ohm_m2": 8.51}, "measured": ["Measured on In (I4/mmm): plasma energy 10.9 eV (unrestricted Drude plus two-Lorentz fit)."], "ground_state": {"method": "r²SCAN", "program": "dft", "energy_above_hull_meV_per_atom": 0, "magnetic_order": "none"}, "notes_on_the_results": {"notes": ["The plasma frequency is 10.01 eV along a, 9.97 along c and 9.47 along b, with a root mean square of 9.82. On their own k-mesh, these sums have 0.44 states per eV and atom at the Fermi level.", "The resistivity times λ is 7.64 × 10⁻¹⁶ Ω m² along a, 7.80 along c and 8.51 along b, with a harmonic mean of 7.97.", "The remaining notes are on the crystal's structure and ground state.", "The crystal's relaxation moved far from the starting structure."]}, "run_times": {"this_property": ["r²SCAN single point with band energies, 3 runs (2 atoms, 1,029 k-points): from 9 s (bands at 237 k-points) to 11 s (bands at 320 k-points) on 4 vCPUs (Intel Xeon), summing to 31 s.", "BoltzTraP2, band interpolation and Boltzmann transport, 2 runs (2 atoms, 3 bands): 11 s (237 irreducible k-points) and 14 s (615 irreducible k-points) on 4 vCPUs (AMD EPYC).", "Together these used 3.7 vCPU-minutes."]}}